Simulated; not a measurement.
{"formula": "Sc6MgSb2", "space_group": "P-62m", "property": "Mössbauer parameters", "of": {"nucleus": "121Sb"}, "method": {"name": "r²SCAN", "program": "dft", "known_error": "In our tests its isomer shifts missed 16 measured ones by 0.5 mm/s on average, and its quadrupole couplings missed 83 measured ones of various elements, three of them Sb's, by 10% in the median."}, "notes": ["The parameters are for atoms at rest. Velocities are for the γ ray of 37.13 keV. The coupling is eQVzz, for the ground level's tabulated quadrupole moment Q of −543 mb (Stone, IAEA, INDC(NDS)-0833, 2021).", "The isomer shift is against InSb, from the density at the nucleus by a straight line that is fitted to the measured shifts of 16 sites. In our tests that line put InSb itself at +0.47 mm/s, and not at zero. How well it ranks similar crystals hasn't been tested.", "Spin–orbit coupling is left out, which can move the gradients at and beside Sb. In our tests it moved some heavy elements' by next to nothing, and Bi's in Bi₂Se₃ by over half."], "structure": {"cell": {"a": 7.881, "c": 3.958}, "sites": [["Sc", "3f", 0.3983, 0, 0], ["Sc", "3g", 0.7315, 0, 0.5], ["Mg", "1a", 0, 0, 0], ["Sb", "2d", "1/3", "2/3", 0.5]], "relaxed_in": "r²SCAN", "starting_structure": "a calculated one from the Alexandria database"}, "values": {"sites": {"Sb": {"isomer_shift_mm_per_s": 1.75, "quadrupole_coupling_mm_per_s": -0.97, "Vzz_1e21_V_per_m2": 2.21, "asymmetry": 0, "Vzz_axis": "along c"}}}, "ground_state": {"method": "r²SCAN", "program": "dft", "energy_above_hull_meV_per_atom": 102, "magnetic_order": "none"}, "notes_on_the_results": {"notes": ["By Löwdin's projections, Sb's valence shell holds 1.58 s and 4.12 p electrons, of which the p orbital along the axis of Vzz holds 1.35 electrons, and the two across it 1.38 each on average. These counts move charge from anions to cations, so they compare only between sites with like neighbours, and to about 0.03 electron. In our tests an imbalance of under 0.2 electron followed the gradient poorly. In a few test crystals an s electron was worth about −19 mm/s of shift, and a p electron +1."]}, "run_times": {"this_property": ["r²SCAN single point with electric field gradients (9 atoms, 2,541 k-points): 38 s on 16 vCPUs (Intel Xeon).", "r²SCAN single point with electric field gradients (9 atoms, 1,024 k-points): 59 s on 4 vCPUs (Intel Xeon).", "r²SCAN single point (9 atoms, 637 k-points): 51 s on 4 vCPUs (Intel Xeon).", "Together these used 17 vCPU-minutes."]}}